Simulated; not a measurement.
{"formula": "Cs2AgBiBr6", "space_group": "Fm-3m", "property": "the elastic constants, and the bulk, shear and Young's moduli", "method": {"name": "small strains, starting from the crystal as relaxed in RPBE", "program": "our DFT code", "run_in": "RPBE", "as_run": ["Our DFT code strained the relaxed crystal, in RPBE."], "in_general": "The cell is strained slightly along each independent direction, its atoms are relaxed, and the elastic constants are read from the stresses, in the ground state's own method and magnetic order. The moduli are Hill's means for a dense polycrystal at 0 K. They say how a perfect crystal gives at first, and nothing of when it yields or breaks. Our DFT code, VASP or ABINIT gives the forces and stresses, and our own scripts fit the constants to them. Outside our DFT code they also relax the atoms, and they correct VASP's stress for its cutoff."}, "notes": ["Our DFT code strained the relaxed crystal, in RPBE."], "caution": "Some of these results are doubtful; see the notes after them.", "structure": {"cell": {"a": 11.805}, "sites": [["Cs", "8c", 0.25, 0.25, 0.25], ["Ag", "4a", 0, 0, 0], ["Bi", "4b", 0.5, 0.5, 0.5], ["Br", "24e", 0.2525, 0, 0]], "relaxed_in": "RPBE", "starting_structure": "a calculated one from the Materials Project"}, "values": {"bulk_modulus_in_GPa": 14, "shear_modulus_in_GPa": 4, "Young's_modulus_in_GPa": 10}, "notes_on_the_results": {"notes": ["Elastic constants in GPa (atoms relaxed under strains of about 1%): C₁₁ = 16.3, C₁₂ = 13.2, C₄₄ = 6.0.", "A polycrystal, by Hill's mean: bulk modulus 14.3 GPa, shear modulus 3.5 GPa, Young's modulus 9.8 GPa, Poisson's ratio 0.39. The crystal is so anisotropic that the mean is only a rough guide, since Reuss's and Voigt's bounds put the shear modulus between 2.8 and 4.3 GPa."]}, "run_times": {"this_calculation": ["Our DFT code, RPBE relaxation in a fixed cell for the elastic constants, 3 runs (10 atoms, 4×4×4 k-mesh): from 6 s (1 step) to 1.8 min (4 steps) on 4 vCPUs (Intel Xeon), summing to 3.4 min."]}}